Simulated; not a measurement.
{"series": "Wet etching of Ge(OH)₃–OSi(OH)₃, with 3 further water molecules", "what_changes": "the etchant", "about": "These values are gathered from the members' own records, and the series may have further members that aren't given here. A pair of members is compared in the methods that have both. The methods disagree on it if two put it in opposite orders, each by more than any stated margin, and it's otherwise too close to tell if one is within that margin. Signs are counted likewise. A percentage is null where the mean size is within the margin. Agreement between methods doesn't show that they're right.", "quantities": [{"quantity": "the free-energy barrier at 25 °C, in kJ/mol, as the largest rise from the separate reactants, their complex or an intermediate", "methods_and_checks": ["Each cluster is a free molecule, whose name gives the bond that breaks after a dash, or as atoms 1 and 2 of its SMILES, and one step's rate isn't a film's etch rate. The functionals' values are def2-TZVPD single points by PySCF 2.15.1, in SMD water unless another continuum is named, on B3LYP-D4's structures, which a learned potential proposed, and with B3LYP-D4's vibrations. Any CCSD(T) is Psi4 1.11's DLPNO, with MP2's correction to the basis limit and ωB97M-V's solvation. The separate reactants are the cluster alone, and the etchant with its waters, each at 1 mol/L but for water, which is pure. Every method's barrier is along the path whose top is the lowest found by ωB97M-V, though it may start from a minimum beside that path, and every method's highest free energy is on that same path, which needn't be the lowest by the other methods. These calculations missed their check against measurements. ωB97M-V's barriers are 13 kJ/mol (17%) off on average for molecules in water, and order 49 of 53 clearly different pairs rightly, but its differences are about as far off as the measured ones are large. Against films' etch rates it's 27 kJ/mol (30%) off for Si, Ge and their compounds, and 44 (54%) too low for metals' oxides. It orders only 24 of 35 clear pairs of films rightly, and wrongly makes nitride faster than silica in dilute HF, and Ge slower than Si in H₂O₂.", {"for": ["OH⁻", "H₃O⁺ (hydrolysis)"], "about": "Water's own path also runs in such a bath, so a barrier above water's doesn't mean that this etchant slows the step."}, {"for": ["H₃O⁺ (hydrolysis)"], "about": "H₃O⁺ has to stay beside the bond, and one of its own few waters attacks, so its barrier is probably higher than in a bath. "}, {"for": ["HF with H₃O⁺", "HCl"], "about": "The etchant's parts start together, and the cost of bringing them together from a dilute bath is left out."}], "members": [{"member": "water", "note": "Associative. Its record lists a doubt.", "ωB97M-V": 50.1, "PBE0-D3(BJ)": 45.2, "r²SCAN-D4": 36.8, "LC-ωPBE-D3(BJ)": 52.8, "ωB97M-V in C-PCM": 56.6}, {"member": "OH⁻", "note": "Associative.", "ωB97M-V": 31.5, "PBE0-D3(BJ)": 26.6, "r²SCAN-D4": 27.8, "LC-ωPBE-D3(BJ)": 31.4, "ωB97M-V in C-PCM": 30.4}, {"member": "H₃O⁺ (hydrolysis)", "note": "Associative.", "PBE0-D3(BJ)": 62.9, "r²SCAN-D4": 56.8, "LC-ωPBE-D3(BJ)": 71.2, "ωB97M-V in C-PCM": 72.7}, {"member": "HF", "note": "Associative.", "ωB97M-V": 30.1, "PBE0-D3(BJ)": 28.3, "r²SCAN-D4": 23.3, "LC-ωPBE-D3(BJ)": 33.2, "ωB97M-V in C-PCM": 30.7}, {"member": "F⁻", "note": "Associative.", "ωB97M-V": 64.3, "PBE0-D3(BJ)": 57.4, "r²SCAN-D4": 55.7, "LC-ωPBE-D3(BJ)": 62.0, "ωB97M-V in C-PCM": 65.5}, {"member": "HF₂⁻", "note": "Associative. Its record lists a doubt.", "ωB97M-V": 30.4, "PBE0-D3(BJ)": 28.0, "r²SCAN-D4": 28.0, "LC-ωPBE-D3(BJ)": 37.9, "ωB97M-V in C-PCM": 28.5}, {"member": "HF with H₃O⁺", "note": "Associative. Its zero leaves out the coming together of HF and H₃O⁺ from a dilute bath, whose free energy is +21 kJ/mol by ωB97M-V at 1 mol/L, from three waters round each.", "ωB97M-V": 30.8, "PBE0-D3(BJ)": 32.0, "r²SCAN-D4": 26.1, "LC-ωPBE-D3(BJ)": 37.0, "ωB97M-V in C-PCM": 31.8}, {"member": "H₃PO₄", "note": "Associative.", "ωB97M-V": 40.9, "LC-ωPBE-D3(BJ)": 41.9, "ωB97M-V in C-PCM": 38.3}, {"member": "HCl", "note": "Associative. Its zero leaves out the coming together of Cl⁻ and H₃O⁺ from a dilute bath, whose free energy is +22 kJ/mol by ωB97M-V at 1 mol/L, from three waters round each.", "ωB97M-V": 23.4, "PBE0-D3(BJ)": 30.0, "r²SCAN-D4": 29.0, "LC-ωPBE-D3(BJ)": 30.4, "ωB97M-V in C-PCM": 16.8}, {"member": "H₂O₂, keeping its O–O bond", "note": "Associative.", "ωB97M-V": 50.9, "PBE0-D3(BJ)": 53.6, "r²SCAN-D4": 42.0, "LC-ωPBE-D3(BJ)": 59.4, "ωB97M-V in C-PCM": 51.6}]}, {"quantity": "the path's highest free energy above the separate reactants at 25 °C, in kJ/mol", "methods_and_checks": ["Each cluster is a free molecule, whose name gives the bond that breaks after a dash, or as atoms 1 and 2 of its SMILES, and one step's rate isn't a film's etch rate. The functionals' values are def2-TZVPD single points by PySCF 2.15.1, in SMD water unless another continuum is named, on B3LYP-D4's structures, which a learned potential proposed, and with B3LYP-D4's vibrations. Any CCSD(T) is Psi4 1.11's DLPNO, with MP2's correction to the basis limit and ωB97M-V's solvation. The separate reactants are the cluster alone, and the etchant with its waters, each at 1 mol/L but for water, which is pure. Every method's barrier is along the path whose top is the lowest found by ωB97M-V, though it may start from a minimum beside that path, and every method's highest free energy is on that same path, which needn't be the lowest by the other methods. These calculations missed their check against measurements. ωB97M-V's barriers are 13 kJ/mol (17%) off on average for molecules in water, and order 49 of 53 clearly different pairs rightly, but its differences are about as far off as the measured ones are large. Against films' etch rates it's 27 kJ/mol (30%) off for Si, Ge and their compounds, and 44 (54%) too low for metals' oxides. It orders only 24 of 35 clear pairs of films rightly, and wrongly makes nitride faster than silica in dilute HF, and Ge slower than Si in H₂O₂.", {"for": ["OH⁻", "H₃O⁺ (hydrolysis)"], "about": "Water's own path also runs in such a bath, so a barrier above water's doesn't mean that this etchant slows the step."}, {"for": ["H₃O⁺ (hydrolysis)"], "about": "H₃O⁺ has to stay beside the bond, and one of its own few waters attacks, so its barrier is probably higher than in a bath. "}, {"for": ["HF with H₃O⁺", "HCl"], "about": "The etchant's parts start together, and the cost of bringing them together from a dilute bath is left out."}], "members": [{"member": "water", "ωB97M-V": 50.1, "PBE0-D3(BJ)": 44.4, "r²SCAN-D4": 32.5, "LC-ωPBE-D3(BJ)": 52.8, "ωB97M-V in C-PCM": 56.6}, {"member": "OH⁻", "ωB97M-V": -6.6, "PBE0-D3(BJ)": -4.5, "r²SCAN-D4": -13.7, "LC-ωPBE-D3(BJ)": 3.3, "ωB97M-V in C-PCM": -15.3}, {"member": "H₃O⁺ (hydrolysis)", "PBE0-D3(BJ)": 62.9, "r²SCAN-D4": 56.8, "LC-ωPBE-D3(BJ)": 71.2, "ωB97M-V in C-PCM": 72.7}, {"member": "HF", "ωB97M-V": 30.1, "PBE0-D3(BJ)": 28.3, "r²SCAN-D4": 19.7, "LC-ωPBE-D3(BJ)": 33.2, "ωB97M-V in C-PCM": 30.7}, {"member": "F⁻", "ωB97M-V": 51.4, "r²SCAN-D4": 34.9, "LC-ωPBE-D3(BJ)": 59.4, "ωB97M-V in C-PCM": 37.7}, {"member": "HF₂⁻", "ωB97M-V": 27.0, "PBE0-D3(BJ)": 26.2, "r²SCAN-D4": 10.5, "LC-ωPBE-D3(BJ)": 37.9, "ωB97M-V in C-PCM": 18.0}, {"member": "HF with H₃O⁺", "ωB97M-V": 30.8, "PBE0-D3(BJ)": 32.0, "r²SCAN-D4": 24.9, "LC-ωPBE-D3(BJ)": 37.0, "ωB97M-V in C-PCM": 31.8}, {"member": "H₃PO₄", "ωB97M-V": 40.9, "LC-ωPBE-D3(BJ)": 41.8, "ωB97M-V in C-PCM": 36.2}, {"member": "HCl", "ωB97M-V": 23.4, "PBE0-D3(BJ)": 27.7, "r²SCAN-D4": 26.9, "LC-ωPBE-D3(BJ)": 30.4, "ωB97M-V in C-PCM": 16.8}, {"member": "H₂O₂, keeping its O–O bond", "ωB97M-V": 50.9, "PBE0-D3(BJ)": 53.6, "r²SCAN-D4": 42.0, "LC-ωPBE-D3(BJ)": 59.4, "ωB97M-V in C-PCM": 51.6}]}, {"quantity": "the free energy of the whole reaction with the neutral reagent, between separate molecules with no explicit water at 25 °C, in kJ/mol", "methods_and_checks": ["Each cluster is a free molecule, whose name gives the bond that breaks after a dash, or as atoms 1 and 2 of its SMILES, and one step's rate isn't a film's etch rate. The functionals' values are def2-TZVPD single points by PySCF 2.15.1, in SMD water unless another continuum is named, on B3LYP-D4's structures, which a learned potential proposed, and with B3LYP-D4's vibrations. Any CCSD(T) is Psi4 1.11's DLPNO, with MP2's correction to the basis limit and ωB97M-V's solvation. The separate reactants are the cluster alone, and the etchant with its waters, each at 1 mol/L but for water, which is pure.", "Against eight measured equilibria, ωB97M-V's net reactions are 28 kJ/mol (109%) too favourable for the four in which HF replaces a borate's OH, and 6 (47%) off on average for the rest.", {"for": ["HF"], "about": "Against the NBS tables (Wagman et al., J. Phys. Chem. Ref. Data 11, Suppl. 2, 1982), ωB97M-V in SMD hydrates a lone HF 14 kJ/mol (43%) too weakly, and a water 4 kJ/mol (16%) too strongly, which by itself makes the side with HF too high."}], "members": [{"member": "water", "ωB97M-V": -4.6, "PBE0-D3(BJ)": -4.3, "r²SCAN-D4": -5.4, "LC-ωPBE-D3(BJ)": -3.3, "CCSD(T)": -4.2, "ωB97M-V in C-PCM": 0.0}, {"member": "HF", "ωB97M-V": -26.5, "PBE0-D3(BJ)": -24.8, "r²SCAN-D4": -28.9, "LC-ωPBE-D3(BJ)": -25.0, "CCSD(T)": -22.8, "ωB97M-V in C-PCM": -19.1}, {"member": "H₃PO₄", "ωB97M-V": 1.6, "PBE0-D3(BJ)": 1.4, "r²SCAN-D4": 2.1, "LC-ωPBE-D3(BJ)": 1.9, "CCSD(T)": 2.0, "ωB97M-V in C-PCM": 7.5}, {"member": "HCl", "ωB97M-V": -30.9, "PBE0-D3(BJ)": -35.6, "r²SCAN-D4": -32.8, "LC-ωPBE-D3(BJ)": -28.2, "CCSD(T)": -29.3, "ωB97M-V in C-PCM": -22.0}, {"member": "H₂O₂, keeping its O–O bond", "ωB97M-V": 16.7, "PBE0-D3(BJ)": 17.9, "r²SCAN-D4": 13.1, "LC-ωPBE-D3(BJ)": 20.2, "CCSD(T)": 15.3, "ωB97M-V in C-PCM": 20.3}], "agreement": {"margin": 4.0, "all methods": {"on_each_member's_sign": {"agree": 3, "disagree": 0, "too_close_to_tell": 2}, "on_each_pair's_order": {"agree": 9, "disagree": 0, "too_close_to_tell": 1}}, "PBE0-D3(BJ) against ωB97M-V": {"on_each_member's_sign": {"agree": 4, "disagree": 0, "too_close_to_tell": 1}, "on_each_pair's_order": {"agree": 10, "disagree": 0}, "mean_difference": -0.34, "mean_absolute_difference_as_percent_of_the_mean_size": 10.1, "mean_absolute_difference_in_changes_between_members_as_percent_of_their_mean_size": 11.5}, "r²SCAN-D4 against ωB97M-V": {"on_each_member's_sign": {"agree": 4, "disagree": 0, "too_close_to_tell": 1}, "on_each_pair's_order": {"agree": 9, "disagree": 0, "too_close_to_tell": 1}, "mean_difference": -1.64, "mean_absolute_difference_as_percent_of_the_mean_size": 11.5, "mean_absolute_difference_in_changes_between_members_as_percent_of_their_mean_size": 7.9}, "LC-ωPBE-D3(BJ) against ωB97M-V": {"on_each_member's_sign": {"agree": 3, "disagree": 0, "too_close_to_tell": 2}, "on_each_pair's_order": {"agree": 9, "disagree": 0, "too_close_to_tell": 1}, "mean_difference": 1.86, "mean_absolute_difference_as_percent_of_the_mean_size": 11.6, "mean_absolute_difference_in_changes_between_members_as_percent_of_their_mean_size": 6.3}, "CCSD(T) against ωB97M-V": {"on_each_member's_sign": {"agree": 4, "disagree": 0, "too_close_to_tell": 1}, "on_each_pair's_order": {"agree": 10, "disagree": 0}, "mean_difference": 0.94, "mean_absolute_difference_as_percent_of_the_mean_size": 9.3, "mean_absolute_difference_in_changes_between_members_as_percent_of_their_mean_size": 9.2}, "ωB97M-V in C-PCM against ωB97M-V": {"on_each_member's_sign": {"agree": 3, "disagree": 0, "too_close_to_tell": 2}, "on_each_pair's_order": {"agree": 9, "disagree": 0, "too_close_to_tell": 1}, "mean_difference": 6.08, "mean_absolute_difference_as_percent_of_the_mean_size": 37.9, "mean_absolute_difference_in_changes_between_members_as_percent_of_their_mean_size": 10.9}}}]}